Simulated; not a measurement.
{"film": "amorphous InGaZnO₄ (cooled at 270 K/ps)", "defect": "none", "method": "Plane-wave PAW DFT in VASP 6.6.1, with the potentials In_d, Ga_d_GW, Zn, O and H, at 450 eV, in a periodic amorphous cell of about 72 metal atoms, made self-consistent at the one k-point (¼, ¼, ¼). Each run begins with a rough one in PBEsol, which in a charged cell gives a BRMIX warning, as it starts from neutral atoms. Every run is a single point at a structure that r²SCAN relaxed in our DFT code, in a cell that a learned potential had quenched. r²SCAN and LAK are meta-GGAs, and HSE06 is a screened hybrid. A quadrupole coupling, as NMR sees it, is C_Q = eQV_zz/h, where V_zz is the largest principal value in size of the electric field gradient at the nucleus, with the atoms at rest and no spin. η is that tensor's asymmetry, from 0 to 1, and near 1 the sign of C_Q means little. Q is 2.85783 for ²H, −25.58 for ¹⁷O, 772 for ¹¹⁵In, 107 for ⁷¹Ga and 122 for ⁶⁷Zn, in mb (Pyykkö, Mol. Phys. 116, 1328, 2018), the last good to 8%. The cores are frozen, so their polarisation is left out. Semicore r²SCAN frees the s and p shells under the metals' d shells, with their _sv_GW potentials at 520 eV. In, Ga and Zn count as bonded to O within 2.65, 2.35 and 2.5 Å, and to H within 2.45, 2.2 and 2.25, and H to O within 1.3.", "film's_making": "The film is modelled by 8 cubic, periodic and stoichiometric cells of 168 atoms, with no surface and no hydrogen of their own. A learned potential cooled each from a melt, at 270 K/ps from 1,900 to 700 K, at no pressure. r²SCAN relaxed the cells to zero pressure, though a cube keeps a shear stress of about 1 GPa, and aged them: it put a vacancy (neutral, and +2) or a proton at each O, or a hydride beside each metal atom, relaxed, undid that and relaxed again, and kept any form that was over 0.04 eV lower with no O–O or metal–metal bond. A wider search can still find lower ones. A sputtered or ALD film isn't made so, and its structure may differ.", "known_errors": "Against PySCF's r²SCAN with all electrons in 11 small molecules, the gradients at In, Ga and Zn were on average 10 to 12% too small with the usual potentials, and 2 to 4% with semicore ones, which free the next s and p shells. With either they were about 4% too small at O, and 3% too large at H. In four cells of amorphous InGaZnO₄, semicore potentials raised In's by 10%, Ga's by 9% and Zn's by 4%. No value here is corrected for that. In five defects' cells with the usual potentials, a cutoff of 600 eV or four k-points moved an element's in r²SCAN by under 1% on average. No larger cell was tried, and no second code has repeated a film.", "lab_check": "Against seven measured couplings of Zn, Ga and O in crystalline oxides and hydroxides, r²SCAN's median miss was 20%, which misses our bar of 15%, LAK's 20% and HSE06's 18%. r²SCAN's were 20 to 26% too small at three Ga, 43% at the one Zn, and up to 17% too large at three O. With semicore potentials, which we tried afterwards, its median miss was 18%. We found none at In or H, or in a film.", "series": "Quadrupole couplings: perfect cells of amorphous InGaZnO₄ (cooled at 270 K/ps)", "cell": {"name": "cell 4", "atoms": "In24 Ga24 Zn24 O96", "side_Å": 12.87, "film's_density_g/cm³": 5.75}, "¹¹⁵In": {"columns": "the atom (and its neighbours), its shortest and longest bonds in Å, C_Q in MHz in r²SCAN, LAK, HSE06 and semicore r²SCAN, and η in r²SCAN", "rows": ["0 (7 O) 2.14 2.36 104 104 111 116 0.94", "1 (6 O) 2.14 2.37 249 248 263 262 0.05", "2 (6 O) 2.05 2.28 -246 -242 -259 -263 0.54", "3 (5 O) 2.06 2.35 243 240 254 271 0.51", "4 (6 O) 2.09 2.45 180 178 192 205 0.19", "5 (6 O) 2.08 2.49 -199 -197 -211 -209 0.79", "6 (6 O) 2.12 2.44 220 218 229 235 0.65", "7 (6 O) 2.10 2.21 -147 -144 -156 -167 0.62", "8 (5 O) 2.02 2.46 312 310 330 319 0.25", "9 (6 O) 2.05 2.54 131 130 136 138 0.63", "10 (5 O) 2.04 2.26 -199 -198 -211 -214 0.32", "11 (5 O) 2.07 2.33 422 415 445 470 0.47", "12 (5 O) 2.07 2.23 -116 -115 -121 -133 0.92", "13 (6 O) 2.13 2.24 -149 -149 -156 -157 0.41", "14 (5 O) 2.08 2.26 -186 -182 -194 -211 0.59", "15 (6 O) 2.07 2.62 292 286 304 323 0.40", "16 (5 O) 2.07 2.33 151 150 158 164 0.83", "17 (6 O) 2.11 2.22 170 168 179 192 0.57", "18 (5 O) 2.08 2.18 225 222 238 260 0.78", "19 (6 O) 2.15 2.27 153 150 163 169 0.77", "20 (5 O) 2.02 2.23 -197 -195 -207 212 0.97", "21 (5 O) 2.05 2.20 275 270 291 303 0.72", "22 (6 O) 2.13 2.42 -173 -172 -183 -186 0.67", "23 (5 O) 2.10 2.23 -64 -63 -69 -62 0.41"], "mean_size_of_C_Q_MHz": {"all": {"r²SCAN": 200, "LAK": 198, "HSE06": 211, "semicore r²SCAN": 218}, "the 11 with 5 O": {"r²SCAN": 217, "LAK": 215, "HSE06": 229, "semicore r²SCAN": 238}, "the 12 with 6 O": {"r²SCAN": 192, "LAK": 190, "HSE06": 202, "semicore r²SCAN": 209}}}, "⁷¹Ga": {"columns": "the atom (and its neighbours), its shortest and longest bonds in Å, C_Q in MHz in r²SCAN, LAK, HSE06 and semicore r²SCAN, and η in r²SCAN", "rows": ["24 (5 O) 1.87 2.04 10.1 10.2 10.3 11.2 0.90", "25 (5 O) 1.88 2.02 -16.8 -16.9 -17.6 -18.3 0.40", "26 (4 O) 1.84 1.88 7.9 8.0 8.4 -8.6 0.97", "27 (4 O) 1.80 1.89 12.3 12.3 12.8 13.6 0.98", "28 (4 O) 1.83 1.90 11.9 11.9 12.4 13.1 0.47", "29 (5 O) 1.81 2.12 20.8 21.1 -21.7 -22.7 1.00", "30 (4 O) 1.80 1.87 -11.7 -11.6 -12.1 -12.6 0.49", "31 (5 O) 1.90 2.11 -11.1 -11.1 -11.6 -12.3 0.33", "32 (4 O) 1.83 1.88 -17.7 -17.7 -18.6 -19.3 0.19", "33 (5 O) 1.84 2.11 -19.1 -19.3 -20.0 -20.9 0.88", "34 (5 O) 1.88 1.99 9.4 9.3 9.5 10.3 0.77", "35 (4 O) 1.79 1.87 -17.2 -17.3 -18.1 -18.8 0.61", "36 (4 O) 1.83 1.89 11.1 11.1 11.5 12.0 0.23", "37 (4 O) 1.80 1.95 26.7 26.8 27.4 28.8 0.78", "38 (5 O) 1.86 2.05 7.5 7.6 7.8 7.6 0.10", "39 (4 O) 1.80 1.91 21.4 21.6 22.1 23.5 0.60", "40 (4 O) 1.83 1.89 13.8 13.7 14.2 15.1 0.26", "41 (6 O) 1.88 2.34 24.5 24.8 25.2 26.1 0.96", "42 (5 O) 1.87 2.21 -24.1 -24.4 -25.1 -25.6 0.34", "43 (5 O) 1.89 2.09 15.9 16.0 16.6 17.3 0.62", "44 (5 O) 1.86 2.03 5.7 5.7 5.9 6.2 0.98", "45 (5 O) 1.89 1.99 14.5 14.5 15.0 15.7 0.49", "46 (4 O) 1.83 1.92 17.4 17.6 18.1 18.7 0.71", "47 (4 O) 1.82 1.90 -17.4 -17.4 -18.1 -19.7 0.73"], "mean_size_of_C_Q_MHz": {"all": {"r²SCAN": 15.3, "LAK": 15.3, "HSE06": 15.8, "semicore r²SCAN": 16.6}, "the 12 with 4 O": {"r²SCAN": 15.5, "LAK": 15.6, "HSE06": 16.1, "semicore r²SCAN": 17.0}, "the 11 with 5 O": {"r²SCAN": 14.1, "LAK": 14.2, "HSE06": 14.6, "semicore r²SCAN": 15.3}}}, "⁶⁷Zn": {"columns": "the atom (and its neighbours), its shortest and longest bonds in Å, C_Q in MHz in r²SCAN, LAK, HSE06 and semicore r²SCAN, and η in r²SCAN", "rows": ["48 (4 O) 1.93 2.08 -18.6 -19.0 -19.4 -19.8 0.28", "49 (5 O) 1.93 2.27 23.9 24.3 24.1 24.5 0.13", "50 (3 O) 1.90 1.95 50.2 51.2 50.5 52.5 0.17", "51 (4 O) 1.97 2.06 17.1 17.5 17.4 17.9 0.38", "52 (4 O) 1.91 2.12 20.8 21.1 21.3 21.3 0.14", "53 (4 O) 1.91 2.05 21.4 21.7 21.8 21.4 0.30", "54 (6 O) 2.03 2.37 11.6 12.0 11.9 11.5 0.70", "55 (4 O) 1.93 2.00 32.2 32.7 32.3 34.1 0.20", "56 (4 O) 1.94 2.00 -12.2 -12.4 -12.6 -12.5 0.81", "57 (4 O) 1.88 2.13 -24.4 -24.6 -25.4 -25.3 0.66", "58 (4 O) 1.93 2.18 25.9 26.6 26.5 26.7 0.48", "59 (4 O) 1.89 2.12 27.0 27.5 27.5 27.6 0.81", "60 (4 O) 1.99 2.05 22.8 23.3 23.0 24.2 0.23", "61 (4 O) 1.88 2.07 -25.4 -25.7 -26.4 -26.4 0.34", "62 (5 O) 1.94 2.37 34.1 34.8 34.2 35.1 0.17", "63 (4 O) 1.86 2.04 -23.7 -23.9 -24.5 -24.5 0.89", "64 (4 O) 1.87 2.09 34.5 35.0 34.9 36.3 0.79", "65 (4 O) 1.89 2.16 39.5 40.2 40.3 40.5 0.31", "66 (5 O) 1.97 2.10 -6.8 -7.0 -7.1 -6.6 0.29", "67 (4 O) 1.93 2.10 25.9 26.4 26.2 27.3 0.33", "68 (4 O) 1.93 2.09 -18.3 -18.6 -19.2 -19.9 0.94", "69 (5 O) 1.92 2.30 -31.1 -31.6 -32.5 -31.7 0.72", "70 (5 O) 1.95 2.43 -21.7 -22.1 -22.4 -22.6 0.89", "71 (4 O) 1.91 2.11 -25.5 -25.7 -26.8 -26.5 0.73"], "mean_size_of_C_Q_MHz": {"all": {"r²SCAN": 24.8, "LAK": 25.2, "HSE06": 25.3, "semicore r²SCAN": 25.7}, "the 17 with 4 O": {"r²SCAN": 24.4, "LAK": 24.8, "HSE06": 25.0, "semicore r²SCAN": 25.4}, "the 5 with 5 O": {"r²SCAN": 23.5, "LAK": 24.0, "HSE06": 24.1, "semicore r²SCAN": 24.1}}}, "¹⁷O": {"columns": "the atom (and its neighbours), its shortest and longest bonds in Å, C_Q in MHz in r²SCAN, LAK, HSE06 and semicore r²SCAN, and η in r²SCAN", "rows": ["72 (InZn3) 1.89 2.14 -1.37 -1.33 1.38 -1.37 0.94", "73 (InGa2) 1.86 2.22 5.22 4.94 5.44 5.25 0.78", "74 (InGa3) 1.88 2.46 3.66 3.48 3.75 3.67 0.13", "75 (In2GaZn) 1.89 2.33 3.15 3.02 3.17 3.13 0.14", "76 (Ga2Zn2) 1.86 2.21 -3.88 -3.73 -3.97 -3.89 0.84", "77 (In2Zn) 1.86 2.06 5.34 4.90 5.60 5.34 0.31", "78 (Ga2Zn) 1.83 1.95 5.73 5.43 5.88 5.74 0.73", "79 (InGaZn2) 1.84 2.18 2.52 2.36 2.68 2.51 0.91", "80 (InGa3) 1.92 2.19 -1.37 -1.35 -1.39 -1.38 0.89", "81 (In2Ga) 1.83 2.30 5.37 5.05 5.62 5.39 0.61", "82 (GaZn3) 1.87 2.15 -2.84 -2.67 -2.97 -2.85 0.71", "83 (InGa2Zn) 1.94 2.26 -2.07 -1.93 -2.22 -2.09 0.18", "84 (InGa2Zn) 1.95 2.23 -1.45 -1.42 -1.46 -1.44 0.80", "85 (In3Zn) 2.05 2.22 1.66 1.53 1.73 1.66 0.68", "86 (In2Zn) 2.05 2.14 4.67 4.20 4.97 4.67 0.61", "87 (In2Ga) 1.82 2.20 5.02 4.70 5.26 5.04 0.92", "88 (InZn3) 1.88 2.16 2.40 2.30 2.49 2.39 0.39", "89 (In3Zn) 1.88 2.49 -2.23 -2.06 -2.32 -2.23 0.49", "90 (InGa2) 1.80 2.05 4.48 4.06 4.73 4.49 0.74", "91 (InGa2Zn) 1.88 2.08 1.98 1.91 2.09 2.00 0.17", "92 (In2Ga) 1.81 2.09 4.44 4.04 4.73 4.43 0.42", "93 (InGa2Zn) 1.92 2.15 -1.33 -1.33 -1.29 -1.32 0.55", "94 (InGa3) 1.93 2.44 -3.42 -3.24 -3.56 -3.42 0.66", "95 (In2Zn2) 1.97 2.35 2.83 2.66 2.97 2.82 0.64", "96 (InGaZn) 1.81 2.10 3.29 2.99 3.54 3.30 0.39", "97 (In2Zn2) 1.97 2.21 2.87 2.69 3.02 2.86 0.60", "98 (In2Ga) 1.80 2.14 5.60 5.15 5.86 5.60 0.13", "99 (InGaZn) 1.80 2.25 4.27 4.02 4.40 4.28 0.96", "100 (In3Zn) 1.97 2.32 2.24 2.10 2.33 2.23 0.85", "101 (InGaZn) 1.79 2.07 5.86 5.54 6.03 5.86 0.63", "102 (Ga3) 1.85 2.02 4.51 4.23 4.70 4.52 0.34", "103 (In2Zn2) 1.97 2.16 -1.91 -1.77 -1.92 -1.88 0.89", "104 (InGa3) 1.86 2.62 -3.44 -3.26 -3.58 -3.46 0.92", "105 (Ga3) 1.80 1.99 4.45 4.19 4.62 4.46 0.44", "106 (Ga2Zn) 1.88 2.09 -3.85 -3.69 -3.99 -3.87 0.66", "107 (InGa2) 1.84 2.18 5.94 5.46 6.21 5.95 0.46", "108 (In2Ga) 1.89 2.19 4.86 4.53 5.10 4.85 0.72", "109 (In2GaZn) 1.87 2.30 -1.07 -1.04 1.07 -1.08 0.97", "110 (In3Zn) 2.06 2.30 1.85 -1.73 2.00 1.85 0.98", "111 (In2Zn2) 1.98 2.13 -1.21 -1.25 -1.20 -1.20 0.74", "112 (InZn2) 1.93 2.17 -3.27 -3.15 -3.31 -3.26 0.79", "113 (In2GaZn) 1.84 2.35 -1.79 -1.59 -1.94 -1.78 0.17", "114 (InZn3) 1.97 2.20 2.24 2.16 2.17 2.21 0.40", "115 (In2Ga) 1.90 2.24 4.75 4.53 4.94 4.75 0.57", "116 (In2Zn) 1.90 2.13 4.19 3.98 4.28 4.21 0.25", "117 (InGa2) 1.84 2.12 5.08 4.70 5.34 5.10 0.47", "118 (In2Zn2) 2.04 2.37 2.16 2.02 2.34 2.16 0.71", "119 (In3Ga) 1.87 2.20 -1.63 -1.57 -1.66 -1.64 0.85", "120 (InGa3) 1.92 2.54 2.34 2.19 2.45 2.35 0.20", "121 (InGa2Zn) 1.88 2.28 4.88 4.65 5.03 4.89 0.28", "122 (In3) 2.09 2.23 3.67 3.38 3.92 3.67 0.29", "123 (In2Zn2) 2.05 2.16 3.31 3.18 3.41 3.30 0.49", "124 (Ga2Zn) 1.82 1.99 5.49 5.16 5.65 5.50 0.34", "125 (InGaZn) 1.89 2.05 -4.16 -3.97 -4.28 -4.16 0.87", "126 (InZn3) 1.91 2.30 3.52 3.34 3.67 3.51 0.62", "127 (InGa2Zn) 1.91 2.34 2.33 2.19 2.46 2.33 0.79", "128 (In2Ga) 1.91 2.10 4.90 4.58 5.13 4.90 0.48", "129 (InGaZn2) 1.95 2.37 -2.68 -2.59 -2.74 -2.67 0.86", "130 (Ga2Zn) 1.86 1.97 4.63 4.35 4.77 4.64 0.19", "131 (InZn3) 1.92 2.23 -2.19 -2.07 -2.21 -2.17 0.06", "132 (In3Ga) 1.84 2.31 3.16 2.96 3.28 3.16 0.79", "133 (In2Zn) 1.87 2.10 3.57 3.32 3.68 3.58 0.20", "134 (Ga2Zn2) 1.88 2.43 4.57 4.36 4.71 4.58 0.82", "135 (InZn2) 1.91 2.07 4.59 4.29 4.76 4.59 0.21", "136 (InGaZn2) 1.90 2.18 -3.42 -3.28 -3.55 -3.42 0.72", "137 (Ga2Zn) 1.81 1.97 5.61 5.21 5.84 5.62 0.58", "138 (In2Ga2) 1.89 2.21 -0.91 -0.80 -1.05 -0.91 0.80", "139 (In3Zn) 1.89 2.32 2.63 2.49 2.69 2.61 0.85", "140 (In2Zn2) 1.96 2.24 2.22 2.09 2.22 2.19 0.31", "141 (InGa2) 1.83 2.18 4.63 4.19 4.92 4.65 0.82", "142 (InGaZn) 1.84 2.14 4.11 3.79 4.30 4.12 0.18", "143 (InGa2) 1.87 2.09 5.01 4.65 5.21 5.00 0.59", "144 (InGaZn2) 1.95 2.23 2.58 2.36 2.73 2.58 0.12", "145 (In2Ga2) 1.92 2.18 1.28 1.24 1.29 1.28 0.85", "146 (InGaZn) 1.83 2.16 -4.62 -4.36 -4.83 -4.61 0.94", "147 (InGaZn2) 1.90 2.27 -4.68 -4.54 -4.82 -4.67 0.40", "148 (In3Ga) 2.11 2.17 -1.41 -1.28 -1.52 -1.40 0.46", "149 (In3Ga) 1.84 2.36 2.58 2.40 2.71 2.59 0.42", "150 (In2Zn3) 2.08 2.33 2.24 2.07 2.36 2.23 0.71", "151 (InGaZn2) 1.91 2.37 5.37 4.89 5.63 5.38 0.72", "152 (GaZn3) 1.97 2.03 -2.04 -1.96 -2.12 -2.06 0.59", "153 (In2Zn2) 1.94 2.20 -2.61 2.44 -2.83 -2.61 0.97", "154 (In2GaZn) 1.93 2.22 -2.55 -2.45 -2.57 -2.56 0.58", "155 (In2Ga) 1.92 2.21 5.02 -4.76 5.34 5.03 0.99", "156 (InGa2) 1.88 2.15 5.29 5.00 5.50 5.31 0.96", "157 (Ga3) 1.86 1.97 6.24 5.85 6.44 6.26 0.20", "158 (InGa2) 1.81 2.13 4.38 4.14 4.57 4.38 0.63", "159 (GaZn3) 1.89 2.04 -2.07 -2.00 -2.14 -2.08 0.68", "160 (InGa2) 1.90 2.08 5.07 4.66 5.29 5.07 0.26", "161 (In2Ga2) 1.89 2.45 5.21 4.97 5.37 5.22 0.69", "162 (InGaZn) 1.87 2.07 5.59 5.17 5.83 5.59 0.17", "163 (In2Zn2) 1.98 2.42 3.88 3.61 4.06 3.87 0.51", "164 (In2Zn2) 1.93 2.22 2.00 1.74 2.17 2.00 0.36", "165 (In3Zn) 2.06 2.30 1.90 1.79 2.00 1.90 0.82", "166 (Ga2Zn) 1.83 1.97 5.98 5.60 6.16 5.98 0.54", "167 (InGaZn2) 1.91 2.23 -1.75 -1.72 -1.76 -1.75 0.87"], "mean_size_of_C_Q_MHz": {"all": {"r²SCAN": 3.5, "LAK": 3.28, "HSE06": 3.64, "semicore r²SCAN": 3.5}, "the 40 with 3 metals": {"r²SCAN": 4.82, "LAK": 4.5, "HSE06": 5.02, "semicore r²SCAN": 4.83}, "the 55 with 4 metals": {"r²SCAN": 2.56, "LAK": 2.42, "HSE06": 2.65, "semicore r²SCAN": 2.56}}}, "run_times": ["r²SCAN ground state, with core levels and field gradients, in VASP (168 atoms): 773 s on 16 vCPUs (Intel Xeon).", "LAK ground state, with core levels and field gradients, in VASP (168 atoms): 658 s on 16 vCPUs (AMD EPYC).", "HSE06 ground state, with core levels and field gradients, in VASP (168 atoms): 2,503 s on 16 vCPUs (Intel Xeon).", "semicore r²SCAN ground state, with core levels and field gradients, in VASP (168 atoms): 3,157 s on 16 vCPUs (Intel Xeon)."]}